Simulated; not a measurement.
{"formula": "CaIrGaSn", "space_group": "Cmc2_1", "property": "orbital make-up of the electronic states", "method": {"name": "r²SCAN, with Löwdin's projections of the states", "program": "our DFT code", "known_error": "In our tests on 61 crystals, our DFT code and VASP agreed within 0.05 eV on a centre and 1 point on a share nine times in ten, but another choice of orbitals often changes a share by 10 to 60% of itself, and typically moves a centre by 0.1 eV, or by 0.3 for an early metal's d and 0.7 for a metal's p."}, "notes": ["Our DFT code projects the states on free atoms' orbitals, made orthogonal by Löwdin's method, and our own script averages over energy, so counts and shares are approximate.", "A shell's centre is the mean energy of the middle 80% of its filled states, over all its element's atoms, and its marks are the means around their 10% and 90% points. Its count includes its share of the bonds, so a formally empty shell has one too.", "Energies are from the Fermi level, and states are counted down to −12 eV, or −17 for Ga 4s, Ga 4p, Sn 5s and Sn 5p. A shell may have gaps between its marks, so its centre is a mean and needn't be a level. Weight in a distant band can pull a mark far out, and the centre too.", "Densities of states are of both spins, and are converged to about 5%, except beside narrow peaks and in dips. Those at the Fermi level are averaged over about 0.1 eV, so beside a steep edge they take in its tail.", "The rest of the states lies in shells that aren't named, such as most elements' outer s, or in no orbital, as between the atoms. Most metals' empty p shells aren't projected on, so their neighbours' counts and shares take in part of that weight.", "The empty d shell of Ca is projected on for the shares, and not for the counts.", "The d shell of Ca is wide enough to take in part of the neighbours' states, so its weight at the Fermi level can be too high.", "These states are calculated without spin–orbit coupling, which would split Ir 5d and Sn 5p."], "values": {"filled_shells": {"Ir 5d": {"electrons_per_atom": 8.3, "centre_eV": -2.6, "lower_mark_eV": -4.6, "upper_mark_eV": -1.1}, "Ga 4s": {"electrons_per_atom": 1.3, "centre_eV": -6.49, "lower_mark_eV": -9.4, "upper_mark_eV": -2.1}, "Ga 4p": {"electrons_per_atom": 2.4, "centre_eV": -3.14, "lower_mark_eV": -7.7, "upper_mark_eV": -0.5}, "Sn 5s": {"electrons_per_atom": 1.4, "centre_eV": -7.68, "lower_mark_eV": -9.8, "upper_mark_eV": -2.8}, "Sn 5p": {"electrons_per_atom": 2.9, "centre_eV": -3.17, "lower_mark_eV": -6.6, "upper_mark_eV": -0.6}}, "states_at_the_fermi_level_per_eV_per_atom": 0.41, "mean_states_per_eV_per_atom_in_ranges_from_the_fermi_level": {"−1.5 to 0 eV": 0.53, "−0.3 to 0 eV": 0.44, "0 to 0.3 eV": 0.42, "0 to 1.5 eV": 0.31}, "shares_at_the_fermi_level_percent": {"Ir 5d": 26, "Ga 4p": 22, "Sn 5p": 21, "Ca 3d": 17, "Ga 4s": 3, "Sn 5s": 2, "the rest": 8}, "states_at_the_fermi_level_per_eV_per_atom_of_its_element": {"Ca 3d": 0.29, "Ir 5d": 0.43, "Ga 4s": 0.053, "Ga 4p": 0.36, "Sn 5s": 0.034, "Sn 5p": 0.34}}, "structure": {"cell": {"a": 4.271, "b": 10.607, "c": 7.288}, "sites": [["Ca", "4a", 0, 0.0697, 0], ["Ir", "4a", 0, 0.2114, 0.4776], ["Ga", "4a", 0, 0.3381, 0.7846], ["Sn", "4a", 0, 0.3621, 0.1822]], "relaxed_in": "r²SCAN", "starting_structure": "a calculated one from the Open Quantum Materials Database"}, "ground_state": {"method": "r²SCAN", "program": "our DFT code", "energy_above_hull_meV_per_atom": 13, "magnetic_order": "none"}, "notes_on_the_results": {"notes": ["Within 1.5 eV of the Fermi level the density of states, per eV and atom and averaged over about 0.1 eV, is highest (0.71) at the lower end of that range. Within 1.5 eV of the Fermi level it is lowest (0.20) at +1.20 eV."]}, "run_times": {"this_property": ["Our DFT code, r²SCAN single point with density of states, 2 runs (8 atoms, 405 k-points, 2,601-point k-mesh for the density of states): 51 s each on 16 vCPUs (AMD EPYC).", "Of these, the runs added for the analysis of the shells (methods run: r²SCAN) used 14 vCPU-minutes.", "Of these, the runs added for the analysis of the Fermi level (methods run: r²SCAN) used 14 vCPU-minutes.", "A calculation may also rest on runs that weren't added for it."]}}